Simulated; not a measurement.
{"formula": "Hf3Au4", "space_group": "I4/mmm", "property": "electric field gradients and quadrupole couplings", "method": {"name": "r²SCAN", "program": "dft", "known_error": "These runs use's own PAW data, which differ from the ground state's."}, "notes": ["The gradients are for atoms at rest. Vzz is the tensor's principal value of largest size. A coupling is the size of eQVzz/h, for the isotope's tabulated quadrupole moment Q (Stone, IAEA, INDC(NDS)-0833, 2021). A site's number counts its element's sites in the structure's order.", "Spin–orbit coupling is left out, which can move the gradients at and beside Hf and Au. In our tests it moved some heavy elements' by next to nothing, and Bi's in Bi₂Se₃ by over half."], "caution": "Some of these results are doubtful; see the notes after them.", "values": {"sites": {"Hf1": {"Vzz_1e21_V_per_m2": -2.84, "asymmetry": 0.0, "isotope": "177Hf", "quadrupole_coupling_size_MHz": 231, "highest_NQR_line_MHz": 49.5}, "Hf2": {"Vzz_1e21_V_per_m2": 9.64, "asymmetry": 0.0, "isotope": "177Hf", "quadrupole_coupling_size_MHz": 785, "highest_NQR_line_MHz": 168}, "Au1": {"Vzz_1e21_V_per_m2": -19.3, "asymmetry": 0.0, "Vzz_axis": "along c (towards a neighbouring Hf)", "isotope": "197Au", "quadrupole_coupling_size_MHz": 255, "highest_NQR_line_MHz": 127}, "Au2": {"Vzz_1e21_V_per_m2": -7.4, "asymmetry": 0.0, "Vzz_axis": "along c (along its bonds to Au and Hf)", "isotope": "197Au", "quadrupole_coupling_size_MHz": 97.9, "highest_NQR_line_MHz": 48.9}}}, "structure": {"cell": {"a": 3.512, "c": 21.419}, "sites": [["Hf", "2a", 0, 0, 0], ["Hf", "4e", 0, 0, 0.2934], ["Au", "4e", 0, 0, 0.1394], ["Au", "4e", 0, 0, 0.4322]], "relaxed_in": "r²SCAN", "starting_structure": "a calculated one from the Open Quantum Materials Database"}, "ground_state": {"method": "r²SCAN", "program": "dft", "energy_above_hull_meV_per_atom": 0, "magnetic_order": "none"}, "notes_on_the_results": {"notes": ["By Löwdin's projections in the DFT code, Au1's d orbitals hold 9.55 electrons, and dxy + dx²−y² − (dxz + dyz)/2 − dz² is +0.05, with z along the axis of Vzz; Au2's d orbitals hold 9.55 electrons, and dxy + dx²−y² − (dxz + dyz)/2 − dz² is +0.02, with z along the axis of Vzz. These counts move charge from anions to cations, so they compare only between sites with like neighbours, and to about 0.03 electron. A positive imbalance makes Vzz more positive, but uneven p orbitals, which aren't counted, often outweigh it.", "The gradient at Au1 and Au2 is less sure than the known error says. Those of linear gold(I) were 11 to 38% too small, and those of square-planar gold(III) up to 1.9 mm/s off, most of all where the measured one is near zero.", "At Hf1 and Hf2, a coarser mesh of k-points may change the gradient by up to a quarter, or by 0.04 × 10²¹ V/m² where it is small."]}, "run_times": {"this_property": ["r²SCAN single point with electric field gradients (7 atoms, 3,125 k-points): 75 s on 4 vCPUs (Intel Xeon).", "r²SCAN single point with electric field gradients on a coarser k-mesh as a check (7 atoms, 1,600 k-points): 42 s on 4 vCPUs (Intel Xeon).", "r²SCAN single point (7 atoms, 675 k-points): 22 s on 4 vCPUs (AMD EPYC).", "Together these used 9.3 vCPU-minutes."]}}